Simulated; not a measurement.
{"formula": "NaMnPO4", "space_group": "Cmcm", "property": "magnetic ground state among collinear orders", "method": {"name": "r²SCAN+U (U = 1.7 eV on Mn)", "program": "dft", "known_error": "On oxides and halides with a U in our tests, it told rightly whether a magnet has a net moment or is an antiferromagnet in 158 of 184, missed measured ordered moments by 0.3 μB on average, and gave an order to 10 of 11 that really have none. Its competing phases and elements may have used any of our builds. Put on one zero, their energies agreed within 0.13 meV per atom in nine of ten, but about one magnetic run in fifty ended in another state."}, "notes": ["The moments are spins alone, and a site's is that within a sphere whose radius is about 0.4 of its atom's shortest bond.", "In our tests on oxides of divalent Mn or Ni, the gap in r²SCAN with a U was mostly too narrow, by up to 1.8 eV."], "caution": "Some of these results are doubtful; see the notes after them.", "structure": {"cell": {"a": 5.445, "b": 8.552, "c": 6.849}, "sites": [["Na", "4c", 0, 0.3136, 0.25], ["Mn", "4a", 0, 0, 0], ["P", "4c", 0, 0.6591, 0.25], ["O", "8f", 0, 0.2382, 0.5679], ["O", "8g", 0.232, 0.5517, 0.25]], "relaxed_in": "r²SCAN+U (U = 1.7 eV on Mn)", "starting_structure": "a calculated one from the Open Quantum Materials Database"}, "values": {"magnetic_order": "antiferromagnetic", "kind_of_order_is_decided_in_this_method": true, "net_moment_μB_per_formula_unit": 0.0, "site_moments_μB": {"Mn": [4.21, -4.21]}, "list_of_orders": [{"order": "the ground state's order (spins opposed in all of the Mn–Mn pairs at 3.42 Å and none at 5.07 Å)", "energy_meV_per_magnetic_atom": -4.4}, {"order": "spins opposed in all of the Mn–Mn pairs at 3.42 Å and half at 5.07 Å", "energy_meV_per_magnetic_atom": -3.8}, {"order": "spins opposed in half of the Mn–Mn pairs at 3.42 Å and half at 5.07 Å", "energy_meV_per_magnetic_atom": -3.1}, {"order": "spins opposed in none of the Mn–Mn pairs at 3.42 Å and all at 5.07 Å", "energy_meV_per_magnetic_atom": -2.4}, {"order": "parallel spins", "energy_meV_per_magnetic_atom": 0}]}, "ground_state": {"method": "r²SCAN+U", "program": "dft", "energy_above_hull_meV_per_atom": 12}, "notes_on_the_results": {"notes": ["By their coarse meshes of k-points, the list's energies can be several meV off.", "The crystal lies 12 meV per atom above another structure of this formula, one from the Materials Project in space group Pnma.", "Spins are opposed in all of the Mn–Mn pairs at 3.42 Å. The spins form alternating (001) layers, 3.4 Å apart.", "This is the lowest state found from nine collinear starts. The list's distances and energies, per Mn, are from rougher runs with fewer k-points, on the structure relaxed from parallel spins. With the full k-points, and relaxed only where that promised a gain, this state lies 4.5 meV per Mn below parallel spins. Relaxing this order promised next to no gain, so its structure is the one to which the parallel start relaxed. In rougher runs, whose k-points may differ, another magnetic order lies only 2.2 meV per Mn above the one that is given, and has a gap in r²SCAN+U that is about 0.4 eV narrower. The list leaves out further states, from −2.3 up."]}}